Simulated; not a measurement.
{"formula": "AlNb(PO4)2(SO4)", "space_group": "Cc", "property": "orbital make-up of the electronic states", "method": {"name": "r²SCAN, with Löwdin's projections of the states", "program": "our DFT code", "known_error": "In our tests on 61 crystals, our DFT code and VASP agreed within 0.05 eV on a centre and 1 point on a share nine times in ten, but another choice of orbitals often changes a share by 10 to 60% of itself, and typically moves a centre by 0.1 eV, or by 0.3 for an early metal's d and 0.7 for a metal's p."}, "notes": ["Our DFT code projects the states on free atoms' orbitals, made orthogonal by Löwdin's method, and our own script averages over energy, so counts and shares are approximate.", "A shell's centre is the mean energy of the middle 80% of its filled states, over all its element's atoms, and its marks are the means around their 10% and 90% points. Its count includes its share of the bonds, so a formally empty shell has one too.", "What a shell has below the lowest energy that is counted, as in the 2s bands of N, O and F, is left out, so its count can be short.", "Energies are from the valence-band top, and states are counted down to −12 eV. A shell may have gaps between its marks, so its centre is a mean and needn't be a level. Weight in a distant band can pull a mark far out, and the centre too.", "The shares of the highest filled and the lowest empty state are means over any states that are degenerate with them. Those within 0.3 eV can differ, since a flatter band nearby can outweigh that state.", "The rest of the states lies in shells that aren't named, such as most elements' outer s, or in no orbital, as between the atoms. Most metals' empty p shells aren't projected on, so their neighbours' counts and shares take in part of that weight.", "The remaining notes are on the crystal's structure and ground state.", "In a wide-gap oxide of Ti, V, Nb, Ta, Mo or W, the gap in r²SCAN is typically 0 to 15% below the measured edge of absorption, by our tests."], "structure": {"cell": {"a": 14.722, "b": 8.479, "c": 8.765, "beta": 124.47}, "sites": [["Al", "4a", -0.0026, 0.2478, -0.002], ["Nb", "4a", 0.2176, 0.2592, 0.6487], ["P", "4a", 0.0933, 0.4697, 0.8117], ["P", "4a", 0.4683, 0.4089, 0.8061], ["S", "4a", 0.2544, 0.1172, 0.3186], ["O", "4a", 0.03, 0.3687, 0.8588], ["O", "4a", 0.0249, 0.424, 0.1487], ["O", "4a", 0.0722, 0.1715, 0.4751], ["O", "4a", 0.1521, 0.1809, 0.1623], ["O", "4a", 0.1691, 0.3624, 0.7813], ["O", "4a", 0.1816, 0.4327, 0.4846], ["O", "4a", 0.2637, 0.1347, 0.4945], ["O", "4a", 0.2588, 0.0573, 0.7973], ["O", "4a", 0.3463, 0.1906, 0.3277], ["O", "4a", 0.3689, 0.3286, 0.7967], ["O", "4a", 0.4701, 0.4187, 0.3423], ["O", "4a", 0.4607, 0.3735, 0.6314]], "relaxed_in": "r²SCAN", "starting_structure": "a calculated one from the Materials Project"}, "values": {"filled_shells": {"Al 3p": {"electrons_per_atom": 0.8, "centre_eV": -6.15, "lower_mark_eV": -9.1, "upper_mark_eV": -2.8}, "Nb 4d": {"electrons_per_atom": 2.6, "centre_eV": -4.98, "lower_mark_eV": -9.0, "upper_mark_eV": -1.9}, "P 3p": {"electrons_per_atom": 1.0, "centre_eV": -5.27, "lower_mark_eV": -7.1, "upper_mark_eV": -2.1}, "S 3p": {"electrons_per_atom": 1.2, "centre_eV": -7.06, "lower_mark_eV": -8.3, "upper_mark_eV": -3.6}, "O 2p": {"electrons_per_atom": 5.0, "centre_eV": -3.25, "lower_mark_eV": -7.4, "upper_mark_eV": -0.7}}, "shares_within_0.3_eV_of_the_valence_band_top_percent": {"O 2p": 97, "P 3p": 1, "Nb 4d": 1, "the rest": 2}, "shares_within_0.3_eV_of_the_conduction_band_bottom_percent": {"Nb 4d": 68, "O 2p": 23, "P 3p": 2, "S 3p": 1, "the rest": 6}, "shares_of_the_highest_filled_state_percent": {"O 2p": 97, "Nb 4d": 1, "P 3p": 1, "the rest": 2}, "shares_of_the_lowest_empty_state_percent": {"Nb 4d": 68, "O 2p": 21, "P 3p": 3, "S 3p": 1, "the rest": 7}}, "ground_state": {"method": "r²SCAN", "program": "our DFT code", "energy_above_hull_meV_per_atom": 20, "magnetic_order": "none"}, "run_times": {"this_property": ["Our DFT code, r²SCAN single point with density of states (34 atoms, 4×4×4 k-mesh, 9×9×9 k-mesh for the density of states): 2.9 min on 16 vCPUs (AMD EPYC)."]}}